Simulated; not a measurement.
{"formula": "TiVCl6", "space_group": "P-31m", "property": "effective masses", "method": {"name": "r²SCAN+U+rVV10 without spin–orbit coupling or phonons, as the bare bands' conductivity masses, averaged over each edge's carriers at 300 K", "program": "The DFT code and BoltzTraP2 26.3.1"}, "notes": ["A carrier's mass is the harmonic mean over directions.", "The distance to the next band is the least at one k-point, among the states within 0.1 eV of the edge.", "The moments are held in their order, which a real crystal may have lost at 300 K. Another order, even of nearly the same energy, can halve or double a heavy mass.", "Values are capped at 50 mₑ. A heavier mass is only rough, and the interpolation's noise can make it far too light.", "These masses can depend strongly on the U, and with the same U two codes differed by a quarter in one of our tests. Real carriers in such a crystal may hop as small polarons, which are left out.", "The remaining notes are on the crystal's structure and ground state.", "In our tests on five chlorides and bromides, the gap in r²SCAN with a U was up to 1.5 eV too narrow.", "r²SCAN+U+rVV10 can choose the wrong magnetic order, or give one to a crystal that really has none."], "caution": "Some of these results are doubtful; see the notes after them.", "values": {"electron_mass_mₑ": 1.9, "electron_masses_by_direction_mₑ": {"in the ab plane": "over 50", "along c": 0.65}, "electron_density_of_states_mass_mₑ": 7.0, "effective_density_of_conduction_states_at_300_K_per_cm3": 4.7e+20, "distance_to_the_next_conduction_band_of_its_spin_eV": 0.29, "hole_mass_mₑ": 33, "hole_masses_by_direction_mₑ": {"in the ab plane": 30, "along c": 43}, "hole_density_of_states_mass_mₑ": 25, "effective_density_of_valence_states_at_300_K_per_cm3": 3.2e+21, "distance_to_the_next_valence_band_of_its_spin_eV": 0.0}, "structure": {"cell": {"a": 6.128, "c": 5.93}, "sites": [["Ti", "1a", 0, 0, 0], ["V", "1b", 0, 0, 0.5], ["Cl", "6k", 0.3082, 0, 0.2403]], "relaxed_in": "r²SCAN+U+rVV10 (U = 1.4 eV on Ti and 1 eV on V)", "starting_structure": "a calculated one from the Open Quantum Materials Database"}, "ground_state": {"method": "r²SCAN+U+rVV10", "program": "dft", "energy_above_hull_meV_per_atom": 32, "magnetic_order": "antiferromagnetic"}, "notes_on_the_results": {"notes": ["Electrons: 83 mₑ in the ab plane and 0.65 along c, with a harmonic mean of 1.92. Their density-of-states mass, with all bands and valleys, is 7.02 mₑ. At the edge's own wavevector, the next band of its spin lies 0.52 eV higher. Among the states within 0.1 eV of the edge, that vertical distance falls to about 0.29 eV.", "The magnetic cell is twice as large as the crystal's primitive cell. That folds the bands, so the next band can be the same one, brought from another wavevector."], "on_the_method": {"known_error": "We have no test on magnets or on bands as narrow as its holes', whose masses depend strongly on the functional and the U, and whose real carriers often hop as small polarons."}}, "run_times": {"this_property": ["r²SCAN+U+rVV10 single point with band energies, 5 runs (16 atoms, 144 k-points, spin-polarised): from 27 s (bands at 28 k-points) to 78 s (bands at 320 k-points) on 16 vCPUs, summing to 3.9 min.", "BoltzTraP2, band interpolation and Boltzmann transport (16 atoms, 18 bands, 395 irreducible k-points): 8 s on 4 vCPUs (Intel Xeon).", "Together these used 63 vCPU-minutes."]}}